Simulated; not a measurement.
{"formula": "C13H22N2O2", "space_group": "P-1", "property": "electric field gradients and quadrupole couplings", "method": {"name": "r²SCAN+rVV10", "program": "dft", "known_error": "In our tests on 74 crystals, 83 quadrupole couplings of various elements lay typically 10% from the measured ones, and within 25% four times in five, though small ones can be far off."}, "notes": ["The gradients are for atoms at rest. Vzz is the tensor's principal value of largest size. A coupling is the size of eQVzz/h, for the isotope's tabulated quadrupole moment Q (Stone, IAEA, INDC(NDS)-0833, 2021). A site's number counts its element's sites in the structure's order.", "Our tests had no ²H, and no ¹⁴N in a molecule. Where water or a CH₃, NH₃ or NH₄ group turns, a measured coupling is an average, and can be far smaller.", "The remaining notes are on the crystal's structure and ground state.", "In a crystal of molecules, the gap in r²SCAN+rVV10 was typically 35 to 45% narrower than by G₀W₀ in our tests."], "caution": "Some of these results are doubtful; see the notes after them.", "structure": {"cell": {"a": 4.888, "b": 11.368, "c": 12.426, "alpha": 62.2, "beta": 83.63, "gamma": 82.28}, "sites": [["C", "2i", 0.0147, 0.3087, 0.1452], ["C", "2i", 0.0225, 0.092, 0.1314], ["C", "2i", 0.06, 0.1566, 0.2114], ["C", "2i", 0.226, 0.2724, 0.9282], ["C", "2i", 0.2285, 0.2758, 0.7309], ["C", "2i", 0.2306, 0.1241, 0.0231], ["C", "2i", 0.2653, 0.3805, 0.5029], ["C", "2i", 0.3588, 0.359, 0.9674], ["C", "2i", 0.3836, 0.8563, 0.4837], ["C", "2i", 0.4033, 0.2815, 0.6203], ["C", "2i", 0.4233, 0.3802, 0.3903], ["C", "2i", 0.4505, 0.1412, 0.6288], ["C", "2i", 0.4661, 0.2397, 0.4014], ["H", "2i", 0.0177, 0.6511, 0.7894], ["H", "2i", 0.0093, 0.3125, 0.9106], ["H", "2i", 0.0329, -0.0166, 0.1858], ["H", "2i", 0.0868, 0.8804, 0.7094], ["H", "2i", 0.0555, 0.3533, 0.5085], ["H", "2i", 0.1715, 0.6596, 0.9069], ["H", "2i", 0.1863, 0.8755, 0.9025], ["H", "2i", 0.1795, 0.8231, 0.489], ["H", "2i", 0.1863, 0.0711, 0.9738], ["H", "2i", 0.2669, 0.1277, 0.2468], ["H", "2i", 0.244, 0.4807, 0.4956], ["H", "2i", 0.2489, 0.1048, 0.6363], ["H", "2i", 0.264, 0.2046, 0.4067], ["H", "2i", 0.3146, 0.4496, 0.3087], ["H", "2i", 0.334, 0.4401, 0.0807], ["H", "2i", 0.347, 0.9571, 0.4757], ["H", "2i", 0.3739, 0.5824, 0.6214], ["H", "2i", 0.4405, 0.0868, 0.0542], ["H", "2i", 0.3941, 0.688, 0.3788], ["H", "2i", 0.4218, 0.7593, 0.6801], ["H", "2i", 0.4443, 0.9267, 0.2881], ["H", "2i", 0.4304, 0.7032, 0.1997], ["O", "2i", 0.0213, 0.7397, 0.2557], ["O", "2i", 0.4366, 0.5822, 0.092], ["N", "2i", 0.2513, 0.3708, 0.066], ["N", "2i", 0.3639, 0.2852, 0.8146]], "relaxed_in": "r²SCAN+rVV10", "starting_structure": "a measured one from the Crystallography Open Database"}, "values": {"sites": {"C1": {"Vzz_1e21_V_per_m2": 3.03, "asymmetry": 0.2}, "C2": {"Vzz_1e21_V_per_m2": -0.74, "asymmetry": 0.31}, "C3": {"Vzz_1e21_V_per_m2": 0.53, "asymmetry": 0.86}, "C4": {"Vzz_1e21_V_per_m2": 2.46, "asymmetry": 0.55}, "C5": {"Vzz_1e21_V_per_m2": 3.76, "asymmetry": 0.54}, "C6": {"Vzz_1e21_V_per_m2": 0.91, "asymmetry": 0.55}, "C7": {"Vzz_1e21_V_per_m2": 0.53, "asymmetry": 0.71}, "C8": {"Vzz_1e21_V_per_m2": 3.65, "asymmetry": 0.39}, "C9": {"Vzz_1e21_V_per_m2": -0.36, "asymmetry": 0.39}, "C10": {"Vzz_1e21_V_per_m2": -0.77, "asymmetry": 0.63}, "C11": {"Vzz_1e21_V_per_m2": -0.57, "asymmetry": 0.37}, "C12": {"Vzz_1e21_V_per_m2": -0.51, "asymmetry": 0.89}, "C13": {"Vzz_1e21_V_per_m2": 0.26, "asymmetry": 0.93}, "H1": {"Vzz_1e21_V_per_m2": 2.71, "asymmetry": 0.08, "isotope": "2H", "quadrupole_coupling_size_MHz": 0.188, "highest_NQR_line_MHz": 0.144}, "H2": {"Vzz_1e21_V_per_m2": 2.48, "asymmetry": 0.05, "isotope": "2H", "quadrupole_coupling_size_MHz": 0.172, "highest_NQR_line_MHz": 0.131}, "H3": {"Vzz_1e21_V_per_m2": 2.64, "asymmetry": 0.02, "isotope": "2H", "quadrupole_coupling_size_MHz": 0.182, "highest_NQR_line_MHz": 0.138}, "H4": {"Vzz_1e21_V_per_m2": 2.74, "asymmetry": 0.03, "isotope": "2H", "quadrupole_coupling_size_MHz": 0.189, "highest_NQR_line_MHz": 0.143}, "H5": {"Vzz_1e21_V_per_m2": 2.73, "asymmetry": 0.0, "isotope": "2H", "quadrupole_coupling_size_MHz": 0.189, "highest_NQR_line_MHz": 0.142}, "H6": {"Vzz_1e21_V_per_m2": 2.61, "asymmetry": 0.05, "isotope": "2H", "quadrupole_coupling_size_MHz": 0.181, "highest_NQR_line_MHz": 0.138}, "H7": {"Vzz_1e21_V_per_m2": 2.72, "asymmetry": 0.03, "isotope": "2H", "quadrupole_coupling_size_MHz": 0.188, "highest_NQR_line_MHz": 0.142}, "H8": {"Vzz_1e21_V_per_m2": 2.71, "asymmetry": 0.01, "isotope": "2H", "quadrupole_coupling_size_MHz": 0.188, "highest_NQR_line_MHz": 0.141}, "H9": {"Vzz_1e21_V_per_m2": 2.74, "asymmetry": 0.04, "isotope": "2H", "quadrupole_coupling_size_MHz": 0.189, "highest_NQR_line_MHz": 0.144}, "H10": {"Vzz_1e21_V_per_m2": 2.73, "asymmetry": 0.02, "isotope": "2H", "quadrupole_coupling_size_MHz": 0.188, "highest_NQR_line_MHz": 0.142}, "H11": {"Vzz_1e21_V_per_m2": 2.79, "asymmetry": 0.02, "isotope": "2H", "quadrupole_coupling_size_MHz": 0.193, "highest_NQR_line_MHz": 0.145}, "H12": {"Vzz_1e21_V_per_m2": 2.71, "asymmetry": 0.01, "isotope": "2H", "quadrupole_coupling_size_MHz": 0.187, "highest_NQR_line_MHz": 0.141}, "H13": {"Vzz_1e21_V_per_m2": 2.7, "asymmetry": 0.01, "isotope": "2H", "quadrupole_coupling_size_MHz": 0.187, "highest_NQR_line_MHz": 0.141}, "H14": {"Vzz_1e21_V_per_m2": 2.73, "asymmetry": 0.02, "isotope": "2H", "quadrupole_coupling_size_MHz": 0.189, "highest_NQR_line_MHz": 0.143}, "H15": {"Vzz_1e21_V_per_m2": 2.82, "asymmetry": 0.22, "isotope": "2H", "quadrupole_coupling_size_MHz": 0.195, "highest_NQR_line_MHz": 0.157}, "H16": {"Vzz_1e21_V_per_m2": 2.76, "asymmetry": 0.01, "isotope": "2H", "quadrupole_coupling_size_MHz": 0.191, "highest_NQR_line_MHz": 0.144}, "H17": {"Vzz_1e21_V_per_m2": 2.7, "asymmetry": 0.03, "isotope": "2H", "quadrupole_coupling_size_MHz": 0.187, "highest_NQR_line_MHz": 0.141}, "H18": {"Vzz_1e21_V_per_m2": 2.74, "asymmetry": 0.03, "isotope": "2H", "quadrupole_coupling_size_MHz": 0.189, "highest_NQR_line_MHz": 0.143}, "H19": {"Vzz_1e21_V_per_m2": 2.58, "asymmetry": 0.04, "isotope": "2H", "quadrupole_coupling_size_MHz": 0.179, "highest_NQR_line_MHz": 0.136}, "H20": {"Vzz_1e21_V_per_m2": 2.8, "asymmetry": 0.01, "isotope": "2H", "quadrupole_coupling_size_MHz": 0.193, "highest_NQR_line_MHz": 0.146}, "H21": {"Vzz_1e21_V_per_m2": 2.78, "asymmetry": 0.03, "isotope": "2H", "quadrupole_coupling_size_MHz": 0.192, "highest_NQR_line_MHz": 0.145}, "H22": {"Vzz_1e21_V_per_m2": 3.27, "asymmetry": 0.2, "isotope": "2H", "quadrupole_coupling_size_MHz": 0.226, "highest_NQR_line_MHz": 0.181}, "O1": {"Vzz_1e21_V_per_m2": -14.2, "asymmetry": 0.36, "isotope": "17O", "quadrupole_coupling_size_MHz": 8.76, "highest_NQR_line_MHz": 2.56}, "O2": {"Vzz_1e21_V_per_m2": -13.8, "asymmetry": 0.45, "isotope": "17O", "quadrupole_coupling_size_MHz": 8.57, "highest_NQR_line_MHz": 2.48}, "N1": {"Vzz_1e21_V_per_m2": -7.08, "asymmetry": 0.41, "Vzz_axis": "at 87° to the line to its nearest atom, an H", "isotope": "14N", "quadrupole_coupling_size_MHz": 3.5, "highest_NQR_line_MHz": 2.98}, "N2": {"Vzz_1e21_V_per_m2": -7.62, "asymmetry": 0.34, "Vzz_axis": "at 90° to the line to its nearest atom, an H", "isotope": "14N", "quadrupole_coupling_size_MHz": 3.77, "highest_NQR_line_MHz": 3.14}}}, "ground_state": {"method": "r²SCAN+rVV10", "program": "dft", "energy_above_hull_meV_per_atom": 86, "magnetic_order": "none"}, "notes_on_the_results": {"notes": ["By Löwdin's projections, N1's p orbital along the axis of Vzz holds 1.60 electrons, and the two across it 1.24 each on average; N2's p orbital along the axis of Vzz holds 1.61 electrons, and the two across it 1.23 each on average. These counts move charge from anions to cations, so they compare only between sites with like neighbours, and to about 0.03 electron. In our tests such counts followed large changes of a gradient, but not always those of about 10%.", "Where the asymmetry is near 1, Vzz's sign and axis say little.", "The remaining notes are on the crystal's structure and ground state.", "Its volume ends 8% smaller than in the measured structure from which it began. The calculation leaves out thermal and zero-point expansion."]}, "run_times": {"this_property": ["r²SCAN+rVV10 single point with electric field gradients (78 atoms, 72 k-points): 28 s on 16 vCPUs (Intel Xeon).", "r²SCAN+rVV10 single point (78 atoms, 72 k-points): 59 s on 16 vCPUs (Intel Xeon).", "Together these used 23 vCPU-minutes."]}}